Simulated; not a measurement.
{"material": "amorphous Hf₇₁Ti₂₉ oxide", "family": "amorphous high-κ oxides", "design": {"base": "Hf", "second": "Ti", "second_percent": 29, "third": null, "third_percent": 0, "fourth": null, "fourth_percent": 0, "nitrogen": 0}, "nominal_atomic_percent": {"Hf": 23.67, "O": 66.67, "Ti": 9.67}, "method": "One cell of this glass, which learned potentials quenched from the melt and DFT then relaxed. One cell's values scatter about the glass's. Springs kept the hot anions from pairing. So fast a quench leaves more disorder than a real glass has, and the composition may really crystallise or unmix. VASP then calculated the cells in r²SCAN+rVV10 at one k-point, without spin. A cell counts as relaxed if no force is over 0.15 eV/Å. A learned potential proposes how the ions follow a strain or a field, and directions in which it slides are pinned. That can leave one cell's modulus a fifth too high. The moduli are Voigt's averages, an upper bound. Neighbours are counted within 1.32 times the cation's usual distance to its three nearest anions, and their means are over the cations. The mean bond length averages each kind of bond's median. The formation energy is from the elements' crystals and molecules, whose runs had their own cutoff and k-meshes, with no correction. The electrons' responses are plain r²SCAN's. The spectrum is of independent electrons on a finer mesh, with the empty bands raised by HSE06's shift. Tauc's line is fitted where α is 30,000 to 200,000 per cm, and no gap is given where it ends well below the cells' lowest transitions. The index is at 633 nm, from ε∞ in a finite field, with that spectrum's dispersion.", "check_against_measurements": {"summary": "Against measurements on dense films and bulk glasses of oxides and oxynitrides, this method's mean error, and its root-mean-square error in a change, were: density 1% low and 5% (45 cases); Young's modulus 18% low and 21% (29 cases); index 1% high and 3% (34 cases); dielectric constant κ 3% low and 37% (76 cases); Tauc gap 13% low and 23% (31 cases, and 1 with no value). Over amorphous materials of all sorts, they were 1% high and 2% for 50 bond lengths, and 1% high and 13% for 53 coordination numbers. No formation energy or thermal conductivity was compared.", "properties": {"density": {"bar": "met", "least_change_taken_as_resolved": "12%"}, "Young's modulus": {"bar": "missed, with an error in a change of 21% (23% among films), against a bar of 11% and 64% for predicting no change", "least_change_taken_as_resolved": "26%"}, "refractive index": {"bar": "missed, with an error in a change of 4.1% among films, against a bar of 3.5% and 19% for predicting no change", "least_change_taken_as_resolved": "7%"}, "dielectric constant κ": {"bar": "missed, with an error in a change of 37% (45% among films), against a bar of 15% and 90% for predicting no change", "least_change_taken_as_resolved": "57%"}, "Tauc gap": {"bar": "missed, with an error in a change of 23%, against a bar of 9% and 39% for predicting no change", "least_change_taken_as_resolved": "26%"}, "mean bond length": {"bar": "missed, with an error in a change of 2.7% among films, against a bar of 2% and 22% for predicting no change", "least_change_taken_as_resolved": "4%"}, "mean coordination number": {"bar": "missed, with an error in a change of 13% (15% among films), against a bar of 10% and 69% for predicting no change", "least_change_taken_as_resolved": "17%"}}}, "atoms_in_the_cell": {"Hf": 24, "O": 68, "Ti": 10}, "density_g_per_cm3": 8.116, "youngs_modulus_gpa": 151.44, "mean_coordination": 6.265, "mean_bond_length_angstrom": 2.068, "formation_energy_ev_per_atom": -3.619, "bulk_modulus_gpa": 149.573, "shear_modulus_gpa": 56.879, "failures": [], "structure_from_the_learned_potential": {"cubic_cell_side_angstrom": 10.636, "positions_angstrom": {"Hf": [[8.354, 5.47, 2.66], [0.965, 4.009, 6.099], [5.585, 4.466, 4.055], [10.01, 0.05, 0.96], [4.6, 1.367, 4.843], [5.529, 5.387, 10.554], [9.414, 0.412, 5.346], [1.165, 7.52, 10.403], [5.077, 7.731, 2.856], [2.891, 5.463, 1.877], [10.127, 2.644, 8.679], [4.686, 3.69, 7.115], [2.662, 1.541, 8.622], [6.555, 0.983, 7.635], [3.699, 8.724, 8.243], [8.151, 7.563, 10.362], [3.65, 10.136, 1.076], [8.555, 8.768, 3.084], [3.473, 6.545, 5.738], [1.474, 1.679, 3.126], [2.235, 4.708, 9.133], [7.709, 3.111, 0.074], [6.417, 8.992, 5.659], [4.094, 2.606, 1.177]], "O": [[3.485, 1.479, 2.948], [3.718, 6.128, 3.708], [5.268, 0.88, 1.375], [4.428, 6.641, 1.166], [2.506, 10.329, 7.808], [4.527, 4.175, 2.374], [7.235, 7.457, 6.623], [8.038, 5.159, 7.607], [0.326, 4.714, 8.163], [4.494, 1.601, 7.142], [10.625, 1.919, 1.683], [1.254, 5.401, 0.266], [5.396, 9.584, 7.454], [6.413, 7.028, 9.479], [6.348, 6.101, 3.057], [10.273, 7.489, 6.958], [6.651, 2.944, 6.627], [9.618, 3.723, 10.351], [0.091, 10.202, 6.833], [7.475, 5.254, 0.481], [8.224, 9.479, 0.753], [7.65, 4.597, 4.524], [2.102, 3.432, 1.864], [5.735, 3.276, 0.162], [0.087, 9.195, 10.045], [5.471, 9.06, 1.017], [9.826, 6.702, 9.63], [7.962, 2.395, 8.858], [8.013, 3.462, 2.192], [8.538, 9.274, 5.098], [9.289, 6.951, 3.93], [9.88, 5.21, 5.891], [1.289, 2.911, 9.802], [8.289, 7.252, 1.701], [3.152, 1.175, 10.58], [1.574, 10.476, 1.764], [2.261, 6.813, 8.957], [5.335, 5.372, 5.941], [5.593, 4.803, 8.596], [4.156, 3.285, 5.118], [3.636, 3.241, 8.766], [6.071, 2.343, 3.626], [1.513, 5.909, 5.174], [2.585, 8.235, 6.541], [8.414, 0.32, 7.231], [1.164, 3.071, 4.448], [3.403, 9.019, 2.772], [1.033, 8.453, 4.569], [0.624, 0.349, 4.464], [6.583, 8.96, 3.468], [10.368, 8.974, 2.111], [4.535, 7.025, 7.551], [7.928, 1.284, 1.014], [2.834, 4.815, 6.993], [3.002, 8.933, 10.214], [8.851, 0.224, 3.088], [1.348, 2.337, 7.36], [8.573, 2.175, 4.681], [4.83, 7.981, 4.959], [8.382, 8.853, 8.795], [3.099, 0.091, 5.182], [10.028, 0.798, 9.562], [6.194, 0.344, 9.512], [9.726, 2.858, 6.679], [10.258, 4.819, 2.248], [3.583, 4.593, 0.095], [1.731, 7.312, 1.774], [6.275, 0.408, 5.52]], "Ti": [[1.772, 9.857, 5.967], [0.357, 3.784, 1.016], [9.727, 9.903, 8.428], [10.595, 6.913, 5.239], [1.472, 8.838, 2.821], [6.272, 6.37, 7.633], [6.589, 10.52, 0.517], [9.66, 6.002, 7.829], [8.219, 3.785, 6.062], [7.765, 1.891, 3.048]]}}, "structure_relaxed_by_dft": {"cubic_cell_side_angstrom": 10.618, "positions_angstrom": {"Hf": [[8.345, 5.464, 2.658], [0.973, 4.003, 6.085], [5.558, 4.47, 4.044], [9.991, 0.055, 0.935], [4.59, 1.37, 4.825], [5.514, 5.382, 10.55], [9.402, 0.425, 5.333], [1.167, 7.508, 10.402], [5.066, 7.72, 2.862], [2.883, 5.454, 1.885], [10.112, 2.636, 8.647], [4.678, 3.687, 7.107], [2.667, 1.542, 8.611], [6.538, 0.982, 7.618], [3.696, 8.712, 8.245], [8.136, 7.545, 10.352], [3.646, 10.126, 1.093], [8.545, 8.758, 3.083], [3.467, 6.536, 5.741], [1.469, 1.675, 3.1], [2.237, 4.708, 9.117], [7.703, 3.11, 0.063], [6.424, 8.976, 5.649], [4.097, 2.608, 1.159]], "O": [[3.483, 1.463, 2.931], [3.721, 6.089, 3.716], [5.275, 0.881, 1.377], [4.395, 6.64, 1.169], [2.508, 10.309, 7.805], [4.535, 4.181, 2.344], [7.222, 7.42, 6.598], [8.027, 5.145, 7.61], [0.326, 4.69, 8.139], [4.488, 1.597, 7.131], [10.599, 1.921, 1.672], [1.261, 5.399, 0.265], [5.405, 9.565, 7.445], [6.393, 7.023, 9.474], [6.334, 6.092, 3.031], [10.249, 7.476, 6.958], [6.638, 2.948, 6.606], [9.608, 3.72, 10.32], [0.093, 10.2, 6.817], [7.473, 5.251, 0.469], [8.216, 9.463, 0.751], [7.626, 4.604, 4.509], [2.103, 3.421, 1.856], [5.734, 3.277, 0.154], [0.074, 9.175, 10.028], [5.463, 9.041, 1.03], [9.815, 6.684, 9.626], [7.949, 2.384, 8.827], [7.995, 3.458, 2.183], [8.549, 9.255, 5.095], [9.271, 6.93, 3.925], [9.853, 5.186, 5.874], [1.29, 2.902, 9.78], [8.274, 7.245, 1.705], [3.163, 1.169, 10.561], [1.571, 10.466, 1.75], [2.246, 6.808, 8.936], [5.321, 5.367, 5.938], [5.584, 4.796, 8.59], [4.135, 3.282, 5.107], [3.637, 3.237, 8.758], [6.048, 2.357, 3.613], [1.507, 5.898, 5.179], [2.589, 8.221, 6.541], [8.392, 0.303, 7.21], [1.142, 3.053, 4.435], [3.387, 8.996, 2.779], [1.038, 8.432, 4.58], [0.626, 0.335, 4.436], [6.575, 8.946, 3.469], [10.349, 8.965, 2.106], [4.517, 7.009, 7.555], [7.934, 1.284, 0.988], [2.831, 4.811, 6.987], [2.993, 8.913, 10.218], [8.822, 0.233, 3.087], [1.353, 2.336, 7.345], [8.533, 2.183, 4.667], [4.827, 7.964, 4.958], [8.355, 8.823, 8.778], [3.107, 0.081, 5.18], [10.009, 0.793, 9.537], [6.161, 0.354, 9.499], [9.716, 2.832, 6.646], [10.244, 4.813, 2.236], [3.575, 4.581, 0.095], [1.71, 7.293, 1.796], [6.266, 0.41, 5.503]], "Ti": [[1.774, 9.833, 5.962], [0.359, 3.774, 1.0], [9.702, 9.875, 8.4], [10.564, 6.9, 5.241], [1.456, 8.829, 2.829], [6.25, 6.36, 7.627], [6.582, 10.497, 0.516], [9.64, 5.986, 7.837], [8.214, 3.781, 6.036], [7.74, 1.89, 3.033]]}}, "run_times": ["melt and quench on the learned potential PET-MAD-S 1.6 (with VASP's single points, to correct its pressure), 6 runs (99 to 102 atoms): 4,263 to 7,951 s each on 4 vCPUs (AMD EPYC, Intel Xeon).", "r²SCAN+rVV10 relaxation in VASP, 6 runs (99 to 102 atoms): 365 to 3,371 s each on 16 vCPUs (AMD EPYC, Intel Xeon).", "r²SCAN response to a field in VASP, 4 runs (99 to 102 atoms): 897 to 2,485 s each on 16 vCPUs (AMD EPYC, Intel Xeon).", "r²SCAN+rVV10 force constants in VASP, 4 runs (99 to 102 atoms): 770 to 1,107 s each on 16 vCPUs (AMD EPYC).", "r²SCAN+rVV10 elastic constants in VASP, 6 runs (99 to 102 atoms): 1,249 to 4,727 s each on 16 vCPUs (AMD EPYC, Intel Xeon).", "HSE06 levels in VASP, 4 runs (99 to 102 atoms): 245 to 308 s each on 16 vCPUs (AMD EPYC).", "r²SCAN optical spectrum in VASP, 4 runs (99 to 102 atoms): 593 to 1,023 s each on 16 vCPUs (AMD EPYC, Intel Xeon)."]}